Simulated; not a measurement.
{"formula": "Bi2Cu2O2TeS", "space_group": "P4mm", "property": "piezoelectric response", "method": {"name": "r²SCAN, from the Berry phases and stresses of strained cells, the Born charges and the vibrations at Γ, at 0 K", "program": "dft", "known_error": "In our tests of r²SCAN on three crystals like wurtzite, d₃₃ was 2 to 20% from the measured one, and a soft crystal's coefficients, or those whose electrons' and atoms' parts largely cancel, can be much further off."}, "notes": ["The coefficients are the independent ones of one domain, in Voigt's notation, with x along a and y in the plane of a and b. e is for a held strain, and d for a free crystal. Both change sign in the inverted crystal.", "The remaining notes are on the crystal's structure and ground state.", "r²SCAN binds monovalent Cu in oxides too weakly against divalent Cu and the metal, by about 0.1 eV for each Cu atom in our test against measurement. So it makes Cu₂O unstable against CuO and Cu, though the real one is stable.", "The ground state's two gaps alone don't show whether spin–orbit coupling has inverted the bands.", "r²SCAN puts Cu's and Ag's filled d levels too high, so such a compound's gap is typically 0.6 to 1.1 eV too narrow, and can close.", "With spin–orbit coupling a gap in r²SCAN is usually too narrow, unless the bands are inverted, so it needn't be nearer the real one than the gap without."], "caution": "Some of these results are doubtful; see the notes after them.", "structure": {"cell": {"a": 3.95, "c": 9.153}, "sites": [["Bi", "1a", 0, 0, 0], ["Bi", "1b", 0.5, 0.5, 0.2714], ["Cu", "2c", 0.5, 0, 0.6741], ["O", "2c", 0.5, 0, 0.1291], ["Te", "1a", 0, 0, 0.4708], ["S", "1b", 0.5, 0.5, 0.8112]], "relaxed_in": "r²SCAN", "starting_structure": "a calculated one from the Open Quantum Materials Database"}, "values": {"largest_longitudinal_e_C_per_m2": 1.51, "largest_longitudinal_d_pC_per_N": 17.6, "largest_shear_d_pC_per_N": 34.6, "size_of_hydrostatic_d_pC_per_N": 15.0, "largest_longitudinal_g_mV_m_per_N": 43.3, "largest_thickness_coupling_k2_percent": 6.6, "largest_shear_thickness_coupling_k2_percent": 2.0, "largest_clamped_film_e31f_C_per_m2": 0.54, "largest_harvesting_figure_GPa": 0.31, "e_C_per_m2": {"e15": 0.81, "e31": 0.85, "e33": 1.5}, "d_pC_per_N": {"d15": 34.6, "d31": 0.1, "d33": 14.7}, "elastic_constants_GPa": {"C11": 151, "C12": 55.0, "C13": 55.9, "C33": 101, "C44": 23.4, "C66": 41.9}}, "ground_state": {"method": "r²SCAN", "program": "dft", "energy_above_hull_meV_per_atom": 20, "magnetic_order": "none"}, "notes_on_the_results": {"notes": ["The longitudinal e is largest in size along any direction 23° from c, at +1.51 C/m². Of that, +0.26 comes from the electrons with the atoms held, and +1.25 from the atoms' shifts.", "A plate's most nearly longitudinal thickness vibration has a coupling k² of up to 6.6%, with the plate's normal along c. Along it, the static permittivity with the cell held is 35.9, and the stiffness against stretching is 101 GPa. A shear thickness vibration's k² is up to 2.0%, with the normal along any direction normal to c. Its motion is along (x, y, z) = (0.00, 0.00, 1.00) if the normal lies along x, with an e of 0.81 C/m² in size and a stiffness at zero field of 23.4 GPa. The static permittivity along that normal is 151.", "In a film that its substrate holds in the plane, the transverse coefficient e₃₁,f, which is the charge on its faces for a stretch in the plane, is up to 0.54 C/m² in size, with the film's normal along any direction 55° from c. With that normal, e₃₁,f is −0.54 C/m² for a stretch along (x, y, z) = (−0.57, 0.00, 0.82) if the normal lies between x and z, against −0.19 for one across that. Of the −0.54, +0.08 comes from the electrons with the atoms held, and −0.62 from the atoms' shifts, to which the vibration at 36 cm⁻¹ (37% Bi, 34% Cu, 15% S and 15% Te, by kinetic energy) gives −0.90. The harvesting figure e₃₁,f²/ε is up to 0.31 GPa, with the normal along any direction 47° from c, where e₃₁,f is 0.52 C/m² in size and the film's relative permittivity is 100.", "In size, the largest longitudinal d is 17.6 pC/N, along any direction 40° from c. The largest voltage coefficient g of a plate with electrodes on its faces, which is d over the free crystal's permittivity, both along its normal, is 43.3 mV m/N, along c. The largest shear coefficient of any cut is 34.6 pC/N in size, with the field along any direction normal to c, and the shear in a plane that contains the field. The hydrostatic coefficient, which is the polarisation that an equal pressure on all sides gives, is 15.0 pC/N in size. For a field along the polar axis, in whichever sense gives the larger result, the least of the three principal strain coefficients is 0.2 pC/N. That is no further from zero than its error of 0.8 pC/N, so its sign isn't settled.", "Spin–orbit coupling more than halves the gap in r²SCAN, so these values, which leave it out, may be far off."]}, "run_times": {"this_property": ["r²SCAN DFPT Γ-point phonons, permittivity and Born charges with their ground state (8 atoms, 256 k-points, further k-points of its own for the field's response): 71 s on 16 vCPUs (AMD EPYC).", "r²SCAN DFPT Γ-point phonons with their ground state (8 atoms, 1,024 k-points): 97 s on 16 vCPUs (AMD EPYC).", "r²SCAN single point with Berry-phase polarisation, 3 runs (8 atoms, 720 k-points): 23 to 33 s each on 4 vCPUs (AMD EPYC), summing to 87 s.", "r²SCAN single point with Berry-phase polarisation, 2 runs (8 atoms, 720 k-points): 10 to 17 s each on 16 vCPUs (AMD EPYC).", "Together these used 58 vCPU-minutes."]}}